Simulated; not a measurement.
{"formula": "Na2CrZr2S6", "space_group": "C2/m", "property": "band gap", "method": {"name": "HSE06, without phonons or spin–orbit coupling", "program": "dft", "known_error": "In our tests HSE06 and r²SCAN disagreed on which magnets are half-metals, as on Co₂MnSi and Co₂FeSi, and we have no test of one spin's gap against measurement."}, "notes": ["HSE06 exaggerates a metal's splitting of the spins, and can make a half-metal of one that really has no such gap, or no moments.", "The calculation keeps the crystal's symmetry, so it could miss a gap that needs orbitals or charges to order, or atoms to pair.", "The remaining notes are on the crystal's structure and ground state.", "Without a U, r²SCAN can turn an insulating sulfide or selenide with moments into a metal, as r²SCAN did GaV₄S₈ in our tests, though most such metals had no gap in HSE06 either.", "r²SCAN can give a metal moments that are too large, or that the real one lacks, and can choose the wrong order."], "caution": "The crystal's structure or ground state is in some doubt; see the notes after the results.", "structure": {"cell": {"a": 6.278, "b": 10.818, "c": 7.097, "beta": 107.43}, "sites": [["Na", "4g", 0, 0.1704, 0], ["Cr", "2c", 0, 0, 0.5], ["Zr", "4h", 0, 0.3339, 0.5], ["S", "4i", 0.243, 0, 0.287], ["S", "8j", 0.232, 0.1586, 0.7136]], "relaxed_in": "r²SCAN", "starting_structure": "a calculated one from the Alexandria database"}, "values": {"band_gap_eV": 0.0, "gap_of_one_spin_eV": 2.33}, "ground_state": {"method": "r²SCAN", "program": "dft", "energy_above_hull_meV_per_atom": 22, "band_gap_eV": 0.0, "magnetic_order": "ferromagnetic", "kind_of_order_is_decided_in_this_method": false}, "notes_on_the_results": {"notes": ["It is a half-metal in HSE06: the majority spin has a gap of 2.33 eV, with the Fermi level about 2.2 eV above the gap's lower edge.", "In r²SCAN it isn't a half-metal.", "The remaining notes are on the crystal's structure and ground state.", "The magnetic order is undecided, since the lowest states are too close to rank with confidence.", "The ground state's Fermi level lies about 0.6 eV above a gap of about 1.2 eV, with 1 electron between them for every 11 atoms."]}, "run_times": {"this_property": ["HSE06 single point with band energies (11 atoms, 63 k-points, bands at 12 k-points, spin-polarised): 57 s on 16 vCPUs (Intel Xeon).", "PBEsol+U single point, 2 runs (11 atoms, 18 k-points, spin-polarised): 9 s each on 4 vCPUs (Intel Xeon).", "PBEsol+U search for the lowest filling of the orbitals (11 atoms, 18 k-points, spin-polarised, light settings): 31 s on 4 vCPUs (Intel Xeon).", "HSE06 single point (11 atoms, 63 k-points, spin-polarised): 54 s on 16 vCPUs (Intel Xeon).", "Together these used 33 vCPU-minutes."]}}